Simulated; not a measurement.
{"formula": "K2Tl2CrCl6", "space_group": "C2/m", "property": "refractive index and optical absorption", "method": {"name": "r²SCAN+U+rVV10 by independent particles, moved to HSE06's gap, without excitons, local fields, phonons or spin–orbit coupling", "program": "dft", "known_error": "We have no test on magnets, and in our tests on 54 other crystals with direct gaps over 1.2 eV, it missed the refractive index measured below the gap by 3% on average."}, "notes": ["In a magnet one shift for all transitions is crude, and those within an ion's own shell, which colour many such crystals, are missing. If p, d or f levels of Tl form a band edge, spin–orbit coupling mixes them, which can brighten a weak or forbidden transition, though not one that parity forbids, and can shrink the spread between polarisations.", "The onsets share the error of HSE06's gap. In our tests on 44 magnetic insulators of 3d metals, HSE06 missed the measured gap, mostly an edge of absorption, by 0.7 eV on average, and was usually too wide.", "Coordinates of k are in the reciprocal axes of the conventional cell.", "The remaining notes are on the crystal's structure and ground state.", "In our tests on five chlorides and bromides, the gap in r²SCAN with a U was up to 1.5 eV too narrow.", "r²SCAN+U+rVV10 can choose the wrong magnetic order, or give one to a crystal that really has none."], "caution": "The crystal's structure or ground state is in some doubt; see the notes after the results.", "values": {"refractive_index_at_long_wavelengths": 1.75, "electronic_permittivity": 3.08, "refractive_index_at_589_nm": 1.79, "refractive_index_at_589_nm_by_polarisation": {"at 14° from a": 1.76, "along b": 1.8, "at 33° from c": 1.8}, "birefringence_at_long_wavelengths": 0.038, "birefringence_at_589_nm": 0.044, "abbe_number": 31, "onset_of_direct_absorption_at_1_per_μm_eV": 4.06, "onset_above_band_gap_eV": 0.92, "onset_of_direct_absorption_at_10_per_μm_eV": 5.27, "direct_absorption_at_589_nm_per_μm": 0, "efficiency_of_an_ideal_solar_cell_0.5_μm_thick_by_direct_absorption_percent": 0.5}, "structure": {"cell": {"a": 7.668, "b": 12.214, "c": 7.417, "beta": 108.34}, "sites": [["K", "4g", 0, 0.345, 0], ["Tl", "4h", 0, 0.1817, 0.5], ["Cr", "2a", 0, 0, 0], ["Cl", "4i", 0.2144, 0, 0.7398], ["Cl", "8j", 0.1985, 0.1386, 0.1939]], "relaxed_in": "r²SCAN+U+rVV10 (U = 1 eV on Cr)", "starting_structure": "a calculated one from the Alexandria database"}, "ground_state": {"method": "r²SCAN+U+rVV10", "program": "dft", "energy_above_hull_meV_per_atom": 56, "magnetic_order": "ferromagnetic", "kind_of_order_is_decided_in_this_method": false}, "notes_on_the_results": {"notes": ["Every transition is moved up by 1.49 eV, which makes the least direct gap 3.16 eV, as in HSE06. That is also its band gap, to within 0.02 eV.", "The transition across r²SCAN+U+rVV10's least direct gap, at a point near k = (0, 0.4, 0), is weak: its Kane energy 2|p|²/m is 0.02 eV, as a mean over polarisations. The first transition at that point whose mean Kane energy is 1 eV or more lies 2.36 eV higher.", "Direct absorption that is under 1 per μm, but can still matter in a thick piece, begins at the least direct gap of 3.16 eV.", "Some polarisation reaches 1 per μm at 4.01 eV, and at 4.12 eV all of them do, a spread of 0.11 eV. The first polarisation lies at 33° from c and the last along b, 90° apart.", "Up to 10 eV, the mean ε₂, smoothed by 0.1 eV, has peaks of 0.84 at 5.4 eV and 4.8 at 7.4 eV.", "Sunlight (AM1.5G) offers 1.2 mA/cm² above the band gap of 3.14 eV, of which a film 500 nm thick on a mirror, with no reflection at its front, absorbs 0.2. With only the radiative loss of a perfect absorber with that gap, a film's efficiency would be 0.5%.", "The remaining notes are on the crystal's structure and ground state.", "The magnetic order is undecided, since the lowest states are too close to rank with confidence. The spins lie 7.2 Å or more apart and hardly couple, so they would be paramagnetic at all but the lowest temperatures.", "The gap depends on the order: in r²SCAN+U+rVV10 and on the same k-points, another state, with opposed spins and no net moment, has a gap that is 0.14 eV wider."]}, "run_times": {"this_property": ["HSE06 single point with band energies (11 atoms, 3×3×3 k-mesh, bands at 6 k-points, spin-polarised): 29 s on 16 vCPUs (Intel Xeon).", "r²SCAN+U+rVV10 single point with independent-particle optics (11 atoms, 150 k-points, 75-point k-mesh for the optics, 116 bands, k·p interpolation between the k-points, spin-polarised): 43 s on 16 vCPUs (Intel Xeon).", "r²SCAN+U+rVV10 single point with independent-particle optics (11 atoms, 150 k-points, 1 k-point for the optics, 27 empty bands, spin-polarised): 48 s on 16 vCPUs (Intel Xeon).", "Together these used 32 vCPU-minutes."]}}